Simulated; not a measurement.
{"formula": "RbAlSiO4", "space_group": "Pna2_1", "property": "point defect", "of": {"defect": "Si vacancy"}, "method": {"name": "r²SCAN supercell at one k-point, searched from several starting structures in PBEsol, corrected for its size, and set against HSE06's band edges", "program": "VASP 6.6.1, with our DFT code for the band edges and the permittivity, and pydefect 0.10.1 for the correction"}, "notes": ["Charges from +2 to −4 were calculated, in a supercell of 56 atoms whose images lie 10.2 Å apart. There, at one mean-value k-point, away from Γ, VASP relaxed 44 defect structures with PBEsol, and then, with r²SCAN, the best at each charge that the defect held. A relaxation stops, often at its first step in the second functional, once it is predicted to gain under 4 meV more in the first or 8 meV in the second, and that gain is counted. One that runs out of steps may have up to 50 meV left. The size correction (after Kumagai and Oba) uses a static permittivity of 6.5 to 7.7 by axis.", "Each charge's spin was chosen at a k-point that splits degenerate levels, and in PBEsol unless another came close there, so a higher one may be the true one. Only the nearest neighbours are listed, so longer bonds may be left out.", "The remaining notes are on the crystal's structure and ground state.", "The gap in r²SCAN is typically 20 to 30% too narrow, by our tests."], "caution": "Some of these results are doubtful; see the notes after them.", "structure": {"cell": {"a": 8.756, "b": 9.209, "c": 5.324}, "sites": [["Rb", "4a", 0.0011, 0.2065, 0], ["Al", "4a", 0.1875, 0.5832, 0.0196], ["Si", "4a", 0.1934, 0.416, 0.52], ["O", "4a", 0.0097, 0.415, 0.5184], ["O", "4a", 0.2423, 0.9595, 0.743], ["O", "4a", 0.2429, 0.0337, 0.2237], ["O", "4a", 0.2476, 0.7564, 0.1024]], "relaxed_in": "r²SCAN", "starting_structure": "a calculated one from the Materials Project"}, "values": {"stable_charges": null, "transition_levels": null, "formation_energy_with_fermi_level_at_valence_band_top_eV": null, "formation_energy_with_fermi_level_in_mid_gap_eV": null}, "ground_state": {"method": "r²SCAN", "program": "our DFT code", "energy_above_hull_meV_per_atom": 0, "magnetic_order": "none"}, "notes_on_the_results": {"notes": ["The band edges are HSE06's, by our DFT code, 6.3 eV apart. Aligned by the mean electrostatic potential, HSE06's valence-band top lies 0.83 eV below r²SCAN's, and its conduction-band bottom 0.22 eV above r²SCAN's, whose gap is 5.20 eV with the supercell's settings. Unless it is said below, a deep level stays put while those edges move, so its depth changes by that edge's shift.", "The defect's levels aren't settled, since at a charge of +2, +1, 0, −1, −2 and −4 the whole cell rearranged. Started from the same rearrangement, the perfect supercell gains nothing that matters in PBEsol, so the rearrangement is the defect's own, and reaches too far for this cell.", "The study goes on without counting those runs of the defect, so none of the numbers below is settled. That leaves no calculated state at a charge of +2, +1 and −4, though one there may be stable. It may lie far lower, so any formation energy below may be far too high, and any charge beyond those that were calculated is a guess. As the Fermi level rises through the gap, the defect's charge goes from 0 to −1, then −2, then −3. (0/−1) lies 3.02 eV above the valence-band top and 3.23 eV below the conduction-band bottom. (−1/−2) lies 3.82 eV above the valence-band top and 2.43 eV below the conduction-band bottom. (−2/−3) lies 4.33 eV above the valence-band top and 1.92 eV below the conduction-band bottom.", "At a charge of −3, with one unpaired electron and 73% of the atoms' spin on two O, one Rb atom nearby moves 1.2 Å towards the site, and then has 7 O at 2.79 to 3.22 Å and 3 Al at 3.33 Å, while one other Rb atom moves 1.0 Å towards the site. At a charge of −2, with two unpaired electrons and 91% of the atoms' spin on four O, its 4 nearest O (at first 1.62 Å away) move about 0.3 Å outwards. At a charge of −1, with three unpaired electrons and 89% of the atoms' spin on four O, its 4 nearest O (at first 1.62 Å away) move about 0.25 Å outwards. At a charge of 0, one O atom nearby moves 2.2 Å, into the empty site, and then has 2 O at 1.45 to 1.50 Å.", "Formation energy, not settled: 7.66 eV with the Fermi level in mid-gap (7.76 eV at the valence-band top and 0.17 eV at the conduction-band bottom), under the conditions of growth that favour the defect most, with a chemical potential, counted from the element at 0 K, of −7.83 eV for Si, in equilibrium with O₂ gas at 1000 K and 1 bar and solid RbAlO₂ from OQMD. Under the conditions that favour it least, it costs 7.83 eV more.", "At a charge of −2 the defect can capture a hole from the valence-band top, which frees 3.82 eV. Its luminescence isn't settled, since its levels aren't, so these numbers are only for information. The atoms then move, by 6.4 amu^½ Å in mass-weighted distance, and give 0.91 eV to phonons, so the emission peaks at 2.91 eV. Of that relaxation, 0.58 eV is the correction for the cell's size, mostly for the ions' polarisation beyond it. The motion and its forces are only those within the cell. By the forces that set off that motion, the phonons' mean energy is 62 meV, and so the Huang–Rhys factor is 15. That makes the band 0.56 eV wide at half its height in the cold, and 0.61 eV at 300 K. The two states' parabolas cross 2.3 eV up, which is the classical barrier to capture without light. Any error in HSE06's gap passes into these energies.", "At a charge of +2, +1, 0, −1, −2 and −4 at least one starting structure didn't settle, or rearranged the whole cell, and is left out. At a charge of −2 or above, the vacancy's holes can bond the anions around it in many ways. So further starting structures brought those anions together, or moved one towards the empty site. The most promising new structures, if any, were also relaxed in r²SCAN, and count where it finds them clearly lower. A still lower one isn't ruled out.", "These further numbers aren't settled. States at a charge of +2, +1, 0, −1, −2 and −4 aren't counted, since the whole cell rearranged. If they are counted, then by r²SCAN's own states, at +2, +1, 0, −1, −2, −3 and −4, (+2/0) lies 0.87 eV above the valence-band top, (0/−2) lies 2.81 eV below the conduction-band bottom, (−2/−4) lies 0.55 eV below the conduction-band bottom, the uncounted state at a charge of +1 misses being stable by 0.62 eV and the uncounted state at a charge of −1 misses being stable by 1.35 eV. The formation energy in mid-gap is then 5.27 eV, under the conditions of growth that favour the defect most."], "on_the_method": {"known_error": "This sort of defect wasn't checked systematically, but donors' levels deeper than 0.1 eV were 0.4 eV from measured ones on average, and anion vacancies' 0.6 eV; formation energies were 0.5 eV off for Schottky and Frenkel pairs, nearly all in halides, and a like calculation of neutral oxygen vacancies was 0.8 eV off."}}, "run_times": {"this_property": ["Our DFT code, r²SCAN single point (28 atoms, 24 k-points): 16 s on 4 vCPUs (AMD EPYC).", "Our DFT code, HSE06 single point with band energies (28 atoms, 18 k-points, bands at 1 k-point): 2.0 min on 16 vCPUs (AMD EPYC).", "Our DFT code, r²SCAN single point with band energies (28 atoms, 54 k-points, bands at 4 k-points): 26 s on 4 vCPUs (AMD EPYC).", "Our DFT code, r²SCAN DFPT Γ-point phonons, permittivity and Born charges with their ground state (28 atoms, 24 k-points, further k-points of its own for the field's response): 70 s on 16 vCPUs (AMD EPYC).", "pydefect, finite-size charge corrections, 49 runs: 1 to 3 s each on 4 vCPUs, summing to 99 s.", "Its runs, timed or not, include those on the perfect crystal, and any on an element, but not those behind its hull of competing phases."]}}